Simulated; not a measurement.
{"formula": "CaSn2S3", "space_group": "I4/mmm", "property": "band gap", "method": {"name": "HSE06, without phonons or spin–orbit coupling, but for the values that name the coupling", "program": "dft", "known_error": "In our tests on 27 semiconductors to which it gave under 1 eV, HSE06 missed the measured gap by 0.2 eV on average."}, "notes": ["HSE06's band edges were sought on its k-mesh, at points where the ground state's bands lie at or near their edges, and where its own levels pointed to a narrower gap. So a place that symmetry doesn't fix is usually taken from those bands, and is only rough.", "The change that spin–orbit coupling makes to the gap is from HSE06 made self-consistent with it.", "In our tests on 16 gaps under 4 eV, HSE06 with the coupling was 0.2 eV narrower than measured on average, and it can be 1 eV narrower in an ionic crystal.", "Coordinates of k are in the reciprocal axes of the conventional cell."], "values": {"band_gap_eV": 0.54, "gap_type": "indirect, but nearly direct", "valence_top_at": "near k = (0.51, 0, 0)", "conduction_bottom_at": "zone-boundary point k = (0.5, 0, 0.5)", "least_direct_gap_eV": 0.57, "least_direct_gap_at": "near k = (0.51, 0, 0)", "band_gap_with_spin_orbit_eV": 0.49, "least_direct_gap_with_spin_orbit_eV": 0.51}, "structure": {"cell": {"a": 4.086, "c": 17.423}, "sites": [["Ca", "2a", 0, 0, 0], ["Sn", "4e", 0, 0, 0.3358], ["S", "2b", 0, 0, 0.5], ["S", "4e", 0, 0, 0.1625]], "relaxed_in": "r²SCAN", "starting_structure": "a calculated one from the Alexandria database"}, "ground_state": {"method": "r²SCAN", "program": "dft", "energy_above_hull_meV_per_atom": 75, "band_gap_eV": 0.38, "band_gap_with_spin_orbit_eV": 0.33, "magnetic_order": "none"}, "notes_on_the_results": {"notes": ["At their nearest, the two edges' k-points lie 0.18 Å⁻¹ apart."]}, "run_times": {"this_property": ["HSE06 single point with band energies, 2 runs (6 atoms): 5 s (25 k-points, bands at 3 k-points) and 16 s (147 k-points, bands at 5 k-points) on 16 vCPUs (AMD EPYC).", "HSE06+SOC single point with band energies (6 atoms, 25 k-points, bands at 3 k-points): 23 s on 16 vCPUs (AMD EPYC).", "Together these used 12 vCPU-minutes."]}}